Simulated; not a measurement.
{"formula": "YbZr2Ru3", "space_group": "P4/mmm", "property": "magnetic ground state among collinear orders", "method": {"name": "r²SCAN", "program": "dft", "known_error": "On compounds of Ce, Yb and the actinides in our tests, it told rightly whether a magnet has a net moment or is an antiferromagnet in 29 of 41, and gave moments to 30 of 43 that have no magnetic order. Its competing phases and elements may have used any of our builds. Put on one zero, their energies agreed within 0.13 meV per atom in nine of ten, but about one magnetic run in fifty ended in another state."}, "notes": ["The moments are spins alone, and a site's is that within a sphere whose radius is about 0.4 of its atom's shortest bond.", "The values with spin–orbit coupling rest on a further run, with no atom moved and the spins started along c. All the others leave it out.", "r²SCAN binds trivalent Yb too weakly, by about 0.6 eV for each Yb atom beyond its usual error, and divalent YbCl₂ by 0.4, in our tests against measurement. It also puts Yb's filled 4f levels too high, which narrows the gap of a compound of divalent Yb or closes it.", "r²SCAN can give a metal moments that are too large, or that the real one lacks, and can choose the wrong order."], "caution": "Some of these results are doubtful; see the notes after them.", "values": {"magnetic_order": "antiferromagnetic", "kind_of_order_is_decided_in_this_method": false, "net_moment_μB_per_formula_unit": 0.0, "site_moments_μB": {"Yb": [0.6, -0.6]}, "with_spin_orbit": {"sizes_of_spin_moments_μB": {"Yb": 0.49}}, "without_it_on_the_same_k_points": {"sizes_of_spin_moments_μB": {"Yb": 0.59}}, "list_of_orders_from_another_structure_or_filling": [{"order": "the ground state's order (spins opposed in 1/4 of the Yb–Yb pairs at 3.27 Å, half at 4.62 Å and none at 9.96 Å)", "energy_meV_per_magnetic_atom": -46}, {"order": "spins opposed in half of the Yb–Yb pairs at 3.27 Å, all at 4.62 Å and half at 9.96 Å", "energy_meV_per_magnetic_atom": -45}, {"order": "spins opposed in half of the Yb–Yb pairs at 3.27 Å, all at 4.62 Å and none at 9.96 Å", "energy_meV_per_magnetic_atom": -5.5}, {"order": "spins opposed in half of the Yb–Yb pairs at 3.27 Å, all at 4.62 Å and all at 9.96 Å", "energy_meV_per_magnetic_atom": -4.9}, {"order": "parallel spins", "energy_meV_per_magnetic_atom": 0}, {"order": "spins opposed in all of the Yb–Yb pairs at 3.27 Å, none at 4.62 Å and none at 9.96 Å", "energy_meV_per_magnetic_atom": 29}]}, "structure": {"cell": {"a": 3.272, "c": 9.952}, "sites": [["Yb", "1a", 0, 0, 0], ["Zr", "2g", 0, 0, 0.3339], ["Ru", "1d", 0.5, 0.5, 0.5], ["Ru", "2h", 0.5, 0.5, 0.1829]], "relaxed_in": "r²SCAN", "starting_structure": "a guess, made by putting other elements into another crystal's structure, and relaxing or resizing it with learned potentials"}, "ground_state": {"method": "r²SCAN", "program": "dft", "energy_above_hull_meV_per_atom": 3}, "notes_on_the_results": {"notes": ["By their coarse meshes of k-points, the list's energies can be several meV off.", "The magnetic order is undecided, since the lowest states are too close to rank with confidence. One of them has a net moment of 0.7 μB per formula unit, and the values are for another. Spins are opposed in 1/4 of the Yb–Yb pairs at 3.27 Å and in half at 4.63 Å. The spins form (100) layers 3.3 Å apart, two up and two down.", "This is the lowest state found from ten collinear starts. The list's distances and energies, per Yb, are from rougher runs with fewer k-points, on the structure to which parallel spins first relaxed. With the two compared states relaxed and with the full k-points, this state lies 0.3 meV per Yb below parallel spins. The list leaves out further states, from +27 up.", "Parallel spins gain 49 meV per Yb by a distortion that changes the crystal's symmetry, to which an opposed order led, and the comparison allows for that. Much of that gain may come from another filling of the f orbitals, and not from the atoms' moves.", "The list is from before parallel spins gained 49 meV per Yb, so its differences hold much of that gain, and aren't couplings of the spins."]}}